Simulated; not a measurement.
{"formula": "SrMgPdGa2", "space_group": "Imm2", "property": "electric field gradients and quadrupole couplings", "method": {"name": "r²SCAN", "program": "our DFT code", "known_error": "In our tests on 74 crystals, 83 quadrupole couplings of various elements lay typically 10% from the measured ones, and within 25% four times in five, though small ones can be far off."}, "notes": ["The gradients are for atoms at rest. Vzz is the tensor's principal value of largest size. A coupling is the size of eQVzz/h, for the isotope's tabulated quadrupole moment Q (Stone, IAEA, INDC(NDS)-0833, 2021). A site's number counts its element's sites in the structure's order.", "The gradient at Pd is what is left of large parts that cancel. In our repeats of gradients over 0.3 × 10²¹ V/m² that passed our other checks, our DFT code's and VASP's sizes differed by over a quarter at 3 of 36 sites of Pd and 12 of 55 of Pt."], "caution": "Some of these results are doubtful; see the notes after them.", "structure": {"cell": {"a": 4.328, "b": 4.439, "c": 11.169}, "sites": [["Sr", "2a", 0, 0, 0], ["Mg", "2b", 0, 0.5, 0.2484], ["Pd", "2a", 0, 0, 0.6165], ["Ga", "2a", 0, 0, 0.3907], ["Ga", "2b", 0, 0.5, 0.7465]], "relaxed_in": "r²SCAN", "starting_structure": "a calculated one from the Alexandria database"}, "values": {"sites": {"Sr": {"Vzz_1e21_V_per_m2": 4.31, "asymmetry": 0.51, "isotope": "87Sr", "quadrupole_coupling_size_MHz": 31.8, "highest_NQR_line_MHz": 5.19}, "Mg": {"Vzz_1e21_V_per_m2": -0.46, "asymmetry": 0.83, "isotope": "25Mg", "quadrupole_coupling_size_MHz": 2.21, "highest_NQR_line_MHz": 0.602}, "Pd": {"Vzz_1e21_V_per_m2": 9.24, "asymmetry": 0.02, "isotope": "105Pd", "quadrupole_coupling_size_MHz": 147, "highest_NQR_line_MHz": 44.2}, "Ga1": {"Vzz_1e21_V_per_m2": -0.75, "asymmetry": 0.78, "Vzz_axis": "along c (towards a neighbouring Pd)", "isotope": "69Ga", "quadrupole_coupling_size_MHz": 3.08, "highest_NQR_line_MHz": 1.69}, "Ga2": {"Vzz_1e21_V_per_m2": -0.76, "asymmetry": 0.01, "Vzz_axis": "along b", "isotope": "69Ga", "quadrupole_coupling_size_MHz": 3.13, "highest_NQR_line_MHz": 1.57}}}, "ground_state": {"method": "r²SCAN", "program": "our DFT code", "energy_above_hull_meV_per_atom": 77, "magnetic_order": "none"}, "notes_on_the_results": {"notes": ["By Löwdin's projections, Ga1's p orbital along the axis of Vzz holds 0.83 electrons, and the two across it 0.85 each on average; Ga2's p orbital along the axis of Vzz holds 0.88 electrons, and the two across it 0.79 each on average. These counts move charge from anions to cations, so they compare only between sites with like neighbours, and to about 0.03 electron. In our tests an imbalance of under 0.2 electron followed the gradient poorly.", "At Sr, Mg and Pd, a coarser mesh of k-points may change the gradient by up to a quarter, or by 0.04 × 10²¹ V/m² where it is small.", "Where the asymmetry is near 1, Vzz's sign and axis say little."]}, "run_times": {"this_property": ["Our DFT code, r²SCAN single point with electric field gradients (5 atoms, 3,840 k-points): 17 s on 16 vCPUs (AMD EPYC).", "Our DFT code, r²SCAN single point with electric field gradients (5 atoms, 1,920 k-points): 54 s on 4 vCPUs (AMD EPYC).", "Our DFT code, r²SCAN single point (5 atoms, 864 k-points): 33 s on 4 vCPUs (AMD EPYC).", "Together these used 10 vCPU-minutes."]}}